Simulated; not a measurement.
{"formula": "AgPdMoO5", "space_group": "C2/c", "property": "lattice thermal conductivity", "of": {"temperature_K": 300}, "method": {"name": "harmonic phonons by finite displacements in r²SCAN", "program": "Our DFT code for the forces and phonopy 4.13 for the interpolation, with our own scripts for the force constants and sums", "known_error": "In our tests of r²SCAN, 11 of 136 crystals with a measured structure had an imaginary mode, and in 7 crystals whose lowest mode was at 20i to 73i cm⁻¹, VASP's lay within 9 cm⁻¹ of it."}, "notes": ["The electrons are smeared by 0.15 eV, which weakens any anomaly that comes from the Fermi surface.", "The k-points can move a metal's low modes far: in our tests a denser mesh raised one by half in one metal, and made a large imaginary one real in another.", "The spectrum is that of this magnetic state, and weak moments that the real metal lacks could hide an instability.", "Wavevectors q are in the reciprocal axes of the conventional cell. After ≡ comes the shortest equivalent one.", "The remaining notes are on the crystal's structure and ground state.", "Without a U, r²SCAN can turn an insulating oxide or halide with moments into a metal.", "r²SCAN can give a metal moments that are too large, or that the real one lacks, and can choose the wrong order."], "caution": "Some of these results are doubtful; see the notes after them.", "values": {"conductivity_W_per_m_K": null}, "structure": {"cell": {"a": 7.011, "b": 11.206, "c": 6.754, "beta": 111.61}, "sites": [["Ag", "4e", 0, 0.2791, 0.25], ["Pd", "4a", 0, 0, 0], ["Mo", "4e", 0, 0.623, 0.25], ["O", "4e", 0, 0.0782, 0.25], ["O", "8f", 0.0929, 0.2835, 0.5966], ["O", "8f", 0.1979, 0.4708, 0.9219]], "relaxed_in": "r²SCAN", "starting_structure": "a calculated one from the Alexandria database"}, "ground_state": {"method": "r²SCAN", "program": "our DFT code", "energy_above_hull_meV_per_atom": 111, "magnetic_order": "ferromagnetic", "kind_of_order_is_decided_in_this_method": false}, "notes_on_the_results": {"notes": ["No conductivity was calculated, since the Boltzmann equation needs every phonon to be real.", "The imaginary modes weren't calculated again with more k-points, although too few can make one where the bands are steep.", "There are imaginary modes at 4 of the 6 wavevectors that were calculated. The lowest calculated mode is 116i cm⁻¹ at the zone-boundary point q = (1, 0, 0) ≡ (0, 1, 0). It has 89% of its kinetic energy on O, and moves the atoms mostly along a. O moves furthest. So in r²SCAN the crystal would distort at 0 K, but that functional can invent such a mode in a magnetic metal. In our test it gave a stable ferromagnet (hcp Co) a mode of about 250i cm⁻¹ in two codes, where PBEsol has a real one at 266 cm⁻¹.", "The remaining notes are on the crystal's structure and ground state.", "The magnetic order is undecided, since the lowest states are too close to rank with confidence."]}, "run_times": {"this_property": ["Our DFT code, r²SCAN single point, 123 runs (spin-polarised): from 16 s (16 atoms, 192 k-points) to 4.2 min (32 atoms, 96 k-points) on 16 vCPUs, summing to 4.5 h.", "phonopy, phonon spectrum and thermal properties from given force constants (16 atoms): 3 s on 4 vCPUs (AMD EPYC).", "phonopy, phonon density of states from given force constants (16 atoms): 2 s on 4 vCPUs (AMD EPYC).", "Together these used 72 vCPU-hours."]}}